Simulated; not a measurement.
{"material": "amorphous Al₆₃Y₃₇ oxide", "nominal_atomic_percent": {"Al": 25.2, "O": 60.0, "Y": 14.8}, "how_its_cells_were_made": "The learned potential PET-MAD-S 1.6 cooled 6 melts of about 100 atoms (starting temperature 3500 to 4100 K) at 77 to 91 K/ps, with its pressure corrected to DFT's, to 45% of their starting temperature, and then to 300 K in a few ps. VASP, in r²SCAN+rVV10 without spin, then relaxed each glass's atoms and volume at 0 K. Springs kept the hot anions from pairing. So fast a quench leaves more disorder than a real glass has, and the composition may really crystallise or unmix.", "cell": "Number 2 of 6. One cell's values scatter about the glass's.", "atoms_in_the_cell": {"Al": 25, "O": 60, "Y": 15}, "structure": {"method": "A learned potential's quench, last relaxed in r²SCAN+rVV10 by our DFT code.", "cubic_cell_side_angstrom": 10.663, "positions_angstrom": {"Al": [[2.24, 6.88, 7.16], [0.32, 3.06, 10.43], [2.39, 10.05, 3.21], [8.76, 4.69, 0.53], [7.45, 7.48, 6.7], [4.32, 7.22, 10.53], [3.11, 2.46, 0.75], [5.04, 0.9, 2.51], [7.1, 1.7, 4.53], [5.01, 3.93, 3.16], [6.02, 8.82, 2.2], [3.73, 9.72, 7.72], [0.5, 0.84, 1.46], [5.04, 7.11, 7.6], [8.05, 9.2, 4.21], [6.77, 9.91, 8.8], [7.36, 7.23, 9.54], [1.43, 7.2, 10.01], [9.0, 3.85, 5.55], [5.36, 2.19, 8.89], [5.16, 9.88, 4.83], [1.69, 7.59, 2.31], [4.09, 1.59, 6.08], [10.47, 3.78, 2.74], [2.52, 5.09, 1.51]], "O": [[7.69, 8.32, 2.63], [4.26, 4.5, 4.67], [10.06, 4.54, 10.06], [9.19, 4.87, 2.24], [10.36, 2.52, 1.42], [7.49, 8.86, 10.17], [6.02, 5.19, 2.44], [0.65, 7.85, 7.03], [3.83, 5.56, 0.11], [6.06, 6.47, 6.24], [6.83, 10.45, 4.7], [6.31, 8.55, 7.55], [10.58, 0.68, 6.79], [1.39, 3.87, 7.36], [4.33, 10.49, 6.26], [7.64, 3.33, 0.46], [7.43, 4.29, 4.81], [2.97, 8.03, 9.78], [5.7, 2.14, 5.67], [10.48, 1.96, 9.17], [3.74, 3.67, 1.96], [3.9, 0.98, 1.29], [8.35, 6.86, 8.09], [5.61, 6.78, 9.33], [2.09, 9.24, 1.62], [3.93, 2.17, 7.77], [8.42, 10.12, 8.0], [0.03, 8.25, 9.93], [5.86, 2.32, 3.13], [8.17, 7.7, 5.15], [9.74, 10.57, 1.05], [3.06, 6.44, 2.65], [1.59, 6.1, 8.66], [4.04, 0.04, 3.7], [1.4, 4.4, 2.81], [8.41, 1.42, 3.27], [2.13, 8.52, 4.06], [1.17, 0.65, 3.08], [4.9, 8.32, 1.02], [6.32, 10.55, 1.91], [3.61, 8.09, 7.03], [9.85, 5.53, 5.54], [2.19, 10.31, 8.38], [7.8, 6.13, 0.18], [4.86, 10.05, 9.04], [8.8, 3.87, 7.32], [8.41, 2.0, 5.71], [5.91, 3.86, 8.55], [4.39, 2.81, 10.22], [1.42, 6.45, 0.88], [1.71, 1.27, 0.25], [10.37, 3.24, 4.43], [2.48, 1.98, 5.55], [1.94, 3.76, 0.1], [3.9, 5.71, 7.39], [10.59, 7.58, 2.69], [9.71, 9.58, 4.48], [2.0, 6.21, 5.53], [6.76, 1.13, 9.08], [5.34, 8.4, 3.89]], "Y": [[8.67, 1.7, 7.88], [9.39, 8.44, 1.03], [10.17, 5.41, 7.86], [1.52, 1.7, 7.69], [3.11, 4.35, 8.83], [0.07, 7.55, 4.9], [3.88, 6.81, 4.52], [5.84, 4.56, 0.16], [10.2, 0.97, 4.66], [7.77, 5.97, 3.49], [10.5, 9.51, 8.11], [1.84, 4.05, 5.05], [5.85, 4.27, 6.4], [8.0, 1.3, 1.24], [3.17, 10.11, 10.56]]}}, "density": {"method": "The volume that VASP's r²SCAN+rVV10 gave after the learned potential's quench.", "known_error": "It was 4% from the measured density (root mean square) in 45 oxide glasses and dense films.", "g_per_cm3": 4.07}, "thermal_conductivity": {"method": "Calculated by the harmonic theory of Allen and Feldman, in r²SCAN+rVV10 without spin, by our plane-wave PAW DFT code. That relaxed the cell's atoms again at its volume, to 0.003 eV/Å, and found its force constants by perturbation theory, at 500 eV and Γ. They were interpolated to 4×4×4 wavevectors, with the long-ranged forces of the Born charges. A mode's diffusivity sums its couplings to the others by the heat flux, and we gave that sum's delta function a Gaussian's standard deviation of 1.3 meV, which is four spacings of the lower half of the modes. The modes have Bose–Einstein statistics, and the structure is frozen at every temperature. Anharmonicity, the long free paths of sound waves, any electrons' heat and a film's interfaces are left out.", "known_error": "It usually reads low, and it failed its check on films. For about 55 bulk oxide glasses at room temperature, it gave a median 0.8 of the measured value, and 0.65 to 1.1 for eight in ten. About a quarter of those were measured as diffusivities, which we multiplied by our own heat capacities. For 19 oxide and nitride films the median was 0.8 too, but that range was 0.5 to 1.6, and it predicted the changes between one laboratory's films no better than assuming none. In–Zn and In–Ga–Zn oxides read 0.45 to 0.75, and no oxide of Hf or Zr could be checked. Other temperatures are nearly unchecked, and the cold values can be much lower still, as Si₃N₄'s was at 100 K.", "cautions": ["Some of these results are doubtful; see the notes after them."], "at_300_k_w_per_m_k": 1.03, "along_x_y_and_z_at_300_k_w_per_m_k": [1.02, 1.06, 1.0], "by_temperature_w_per_m_k": {"100 K": 0.474, "150 K": 0.682, "200 K": 0.835, "250 K": 0.947, "300 K": 1.03, "400 K": 1.13, "500 K": 1.19, "600 K": 1.23}, "notes_on_the_results": {"cautions": ["In this cell, some interpolated modes away from Γ are imaginary, and are left out."]}}, "dielectric_response": {"method": "Perturbation theory in r²SCAN+rVV10 by our DFT code, on a shifted 2×2×2 mesh, with the ions' part from the harmonic modes at Γ. One soft mode can dominate that part in a cell.", "known_error": "These weren't themselves checked against measurements. In 356 oxide cells both constants were a median 2% above those of a method in VASP, whose static constant erred by about 25% against measured oxides. That one was 1.6 to 1.8 times too high for five of nine films with much La or Zr, and only 0.4 to 0.6 of the four highest measured constants, those of Nb₂O₅, SrTa₂O₆, LaLuO₃ and a bismuth borate.", "electronic_dielectric_constant": 3.28, "static_dielectric_constant": 15.3, "mean_born_charges_e": {"Al": 2.75, "O": -2.06, "Y": 3.66}}, "run_times": ["r²SCAN+rVV10 relaxation, perturbation theory with a field and Allen–Feldman sums in our DFT code (100 atoms): 476 s on 16 vCPUs (AMD EPYC)."]}